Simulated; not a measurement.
{"material": "amorphous SiO₂/largely crystalline HfO₂ with an oxide layer of 75% Zr and 25% Mg", "family": "dipole layers between amorphous silica and largely crystalline hafnia", "design": {"dopant": "Mg", "codopant": "Zr", "share": 75}, "added_cations_1e14_per_cm2": {"Mg": 1.81, "Zr": 5.44}, "method": "Learned potentials made this structure. NEP89 quenched the two films, and PET-MAD relaxed them, and then, with every mass set to 25 u, melted the middle of the stack at 5000 K, held it at 3200 K for 4.5 ps, cooled it to 1400 K in 9 ps and then to 100 K, and relaxed it. r²SCAN at 500 eV (PAW, Γ point, dipole correction) then relaxed it for up to 12 steps, towards 0.12 eV/Å. Atoms tagged 0 stayed where the potentials put them, and those tagged 2 moved as one body. The undoped stacks' and crystalline oxides' values were calculated beforehand in the DFT code, with the same PAW files. A threshold shift is the vacuum step of a blank, which is the same stack with a layer of HfO₂, less this stack's.", "check_against_measurements": "This method missed its check: for six elements, differences between mean shifts were 0.32 V off, where 0.25 was allowed and predicting no change gives 0.44. That supports a large change's direction, and not its size. The other quantities are unchecked. No measured shift was compared for Zr.", "limits": "There is no silicon channel, gate metal or fixed charge, and the layer was put at the interface by hand. The potentials have no explicit long-range electrostatics. PET-MAD's energies favour large dipoles more than r²SCAN's do, so it probably exaggerates differences between layers. The slab's free faces can set its gap. The melt's height is fixed by an assumed volume for each oxide, which the added thickness mostly repeats.", "note": "This is one small glass. Its step scatters from glass to glass by 0.6 to 1.2 V, depending on the layer, so only the mean of many is a prediction. A state's shares are as the DFT code divides it among the atoms, and another division would give other shares.", "zero_of_the_shifts": "The blank only adds HfO₂ to HfO₂, which should shift nothing, yet its vacuum step lies 0.26 ± 0.05 V from that of the stack with no layer, for an unknown cause. So the zero of these shifts is unsure by about that much, and those from the blank were mostly more negative than the measured ones. This layer's mean shift is negative from the blank and positive from the stack with no layer, so the calculation doesn't show which way it moves a threshold.", "threshold_shift_of_all_cells_V": {"mean": -0.092, "standard_error": 0.061, "cells": 128, "mean_from_the_stack_with_no_layer": 0.173}, "r2SCAN": {"vacuum_step_hafnia_less_silica_eV": -1.279, "slab_gap_eV": 4.294, "highest_filled_state_shares": {"O": 0.92, "Si": 0.01, "Hf": 0.02, "Zr": 0.05, "Mg": 0.01}, "lowest_empty_state_shares": {"O": 0.39, "Si": 0.0, "Hf": 0.6, "Zr": 0.01, "Mg": 0.0}, "threshold_shift_V": -0.543, "largest_force_left_eV_per_angstrom": 0.073, "dopants": {"Mg": {"effective_coordination_number": 4.09, "oxygen_bond_angstrom": 2.027, "share_of_its_oxygens_on_Si": 0.22, "share_of_its_oxygens_on_Hf": 0.67}, "Zr": {"effective_coordination_number": 4.82, "oxygen_bond_angstrom": 2.052, "share_of_its_oxygens_on_Si": 0.24, "share_of_its_oxygens_on_Hf": 0.68}}, "Si_O_Si_bridges": 44, "oxygens_on_one_Si": 8, "O_O_bonds": 0}, "structure_from_the_learned_potentials": {"cell_angstrom": [10.5, 10.5, 29.0], "elements": "O O Si O O O O O O Si Si Si Si O O Si O Si O O O Si Si O O Si O O Si O O O O Si O Si Si O O Si O O O O O O O O Si O O O Si O O O O Si Si Si Si O Si Si O O O O O Si O O Hf O O Hf O Hf Hf O O O Hf Hf O O Hf O Hf O Hf O O O Hf O Hf O O O O O Hf O O O O O O O O O O O O O O O O Hf O O Hf Hf O O O Hf O O Hf Hf O O O Hf O O Hf Hf O Hf Hf Hf O Zr Mg O O O O Zr O Zr O O Zr Zr Mg O Zr O O O O O", "tags": "1100100101001000111011101110101010011110011010010110010101100001001110102121212121212111222222121111122122221112111121111112112222112222122121221111111111111111111111", "positions_angstrom": [[0.612, 2.526, 13.592], [4.725, 8.705, 10.001], [0.344, 5.976, 6.269], [9.718, 9.804, 5.457], [6.387, 5.153, 12.375], [4.152, 6.838, 7.955], [7.251, 0.693, 5.341], [0.365, 5.071, 10.133], [0.529, 8.757, 7.576], [5.912, 9.538, 10.864], [0.458, 9.596, 8.948], [3.5, 6.407, 6.528], [5.495, 6.022, 13.439], [6.832, 5.11, 6.819], [0.654, 3.058, 8.0], [5.507, 4.121, 6.687], [6.88, 10.315, 9.803], [10.391, 8.463, 10.892], [8.247, 5.53, 9.301], [6.113, 8.684, 7.961], [3.033, 4.562, 9.644], [3.995, 3.25, 9.324], [9.334, 5.493, 10.528], [4.323, 5.068, 6.072], [9.541, 7.07, 11.129], [1.301, 2.396, 12.133], [5.216, 2.571, 18.774], [5.189, 3.599, 8.195], [1.245, 2.034, 9.078], [5.562, 2.706, 5.815], [8.772, 4.454, 11.653], [8.28, 10.356, 7.545], [5.284, 0.305, 11.677], [6.818, 10.139, 8.228], [4.544, 0.043, 5.425], [1.614, 9.956, 12.799], [1.899, 4.972, 10.736], [4.319, 6.823, 12.684], [9.564, 9.359, 9.812], [5.759, 1.071, 5.978], [3.595, 9.379, 7.576], [2.142, 6.451, 11.342], [2.872, 2.108, 8.914], [9.48, 6.137, 7.198], [7.2, 0.576, 15.939], [8.721, 3.647, 7.549], [3.735, 7.748, 5.566], [1.307, 8.688, 10.034], [0.486, 8.895, 5.942], [0.689, 2.3, 10.591], [2.769, 8.879, 12.419], [1.92, 6.02, 6.746], [4.563, 8.34, 8.38], [6.936, 2.525, 11.84], [1.916, 9.595, 5.497], [4.635, 2.721, 10.704], [0.292, 7.362, 5.372], [2.793, 7.268, 12.584], [5.379, 1.921, 11.924], [8.717, 0.44, 6.073], [3.476, 9.358, 5.947], [0.119, 4.393, 5.79], [10.071, 3.192, 6.784], [7.459, 3.922, 12.513], [9.642, 1.796, 6.072], [0.574, 0.648, 8.572], [1.999, 3.899, 11.983], [1.996, 0.897, 12.164], [9.906, 4.044, 15.594], [8.234, 5.179, 7.686], [6.877, 8.642, 11.805], [5.866, 0.78, 7.575], [6.629, 5.883, 22.132], [5.084, 7.696, 18.215], [4.88, 6.996, 21.841], [3.299, 6.879, 18.056], [6.627, 4.51, 23.604], [4.7, 4.323, 19.541], [1.381, 3.219, 23.232], [6.795, 8.252, 19.836], [3.13, 4.51, 23.603], [4.099, 4.968, 17.625], [8.38, 8.469, 23.228], [3.344, 1.533, 18.382], [1.382, 9.724, 21.645], [10.086, 5.71, 19.987], [8.504, 4.446, 19.528], [1.462, 0.694, 18.277], [3.128, 5.883, 22.129], [3.129, 9.76, 23.604], [10.13, 0.636, 22.128], [10.13, 4.512, 23.605], [3.13, 2.069, 23.659], [6.63, 7.319, 23.657], [1.341, 9.643, 19.562], [1.381, 4.474, 21.648], [10.091, 7.082, 17.982], [1.355, 6.059, 18.157], [8.083, 2.994, 18.049], [4.881, 0.15, 17.918], [3.171, 5.668, 19.983], [8.378, 4.474, 21.649], [8.38, 3.219, 23.232], [10.119, 0.393, 20.045], [10.13, 2.071, 23.656], [3.129, 7.319, 23.654], [4.88, 1.748, 21.841], [10.13, 7.322, 23.656], [8.852, 9.05, 14.562], [0.1, 6.785, 15.938], [8.437, 0.406, 18.155], [8.378, 9.724, 21.644], [9.259, 6.215, 13.613], [0.313, 9.01, 17.122], [2.985, 7.857, 16.377], [3.233, 0.307, 20.046], [8.379, 6.999, 21.84], [2.915, 8.414, 19.337], [6.575, 5.225, 19.79], [6.585, 1.374, 17.791], [10.098, 1.214, 16.311], [6.615, 0.33, 19.886], [8.901, 9.985, 16.282], [6.629, 0.633, 22.131], [10.096, 3.173, 19.866], [2.9, 3.139, 19.556], [10.129, 9.762, 23.598], [1.381, 8.469, 23.228], [4.879, 9.721, 21.647], [1.381, 1.751, 21.841], [8.335, 9.428, 19.585], [1.287, 4.426, 19.422], [4.881, 4.472, 21.646], [6.63, 2.069, 23.657], [6.63, 9.76, 23.603], [4.88, 8.467, 23.23], [5.999, 2.873, 16.267], [8.379, 1.75, 21.84], [3.129, 0.634, 22.132], [0.992, 2.64, 15.662], [1.379, 6.999, 21.839], [5.013, 9.307, 19.507], [10.129, 5.884, 22.132], [4.881, 3.218, 23.23], [1.473, 10.062, 14.401], [8.077, 7.806, 13.247], [6.447, 1.874, 14.601], [1.792, 6.967, 13.864], [7.622, 3.544, 14.111], [4.934, 2.172, 13.446], [3.011, 2.177, 16.421], [1.386, 8.382, 15.507], [6.502, 7.084, 14.12], [4.082, 3.924, 15.873], [8.693, 5.615, 17.88], [0.17, 9.218, 12.306], [7.774, 4.206, 16.179], [0.326, 5.454, 14.504], [6.859, 6.923, 17.976], [4.768, 5.04, 14.47], [10.119, 1.73, 18.42], [0.853, 3.26, 17.711], [2.105, 4.331, 15.236], [8.323, 8.365, 17.601], [6.635, 5.618, 16.488], [10.19, 8.368, 19.588]]}, "structure_after_r2SCAN": {"cell_angstrom": [10.5, 10.5, 29.0], "elements": "O O Si O O O O O O Si Si Si Si O O Si O Si O O O Si Si O O Si O O Si O O O O Si O Si Si O O Si O O O O O O O O Si O O O Si O O O O Si Si Si Si O Si Si O O O O O Si O O Hf O O Hf O Hf Hf O O O Hf Hf O O Hf O Hf O Hf O O O Hf O Hf O O O O O Hf O O O O O O O O O O O O O O O O Hf O O Hf Hf O O O Hf O O Hf Hf O O O Hf O O Hf Hf O Hf Hf Hf O Zr Mg O O O O Zr O Zr O O Zr Zr Mg O Zr O O O O O", "tags": "1100100101001000111011101110101010011110011010010110010101100001001110102121212121212111222222121111122122221112111121111112112222112222122121221111111111111111111111", "positions_angstrom": [[0.515, 2.469, 13.492], [4.707, 8.696, 9.994], [0.344, 5.976, 6.269], [9.718, 9.804, 5.457], [6.368, 5.122, 12.296], [4.152, 6.838, 7.955], [7.251, 0.693, 5.341], [0.351, 5.065, 10.115], [0.529, 8.757, 7.576], [5.896, 9.513, 10.856], [0.458, 9.596, 8.948], [3.5, 6.407, 6.528], [5.466, 5.98, 13.367], [6.832, 5.11, 6.819], [0.654, 3.058, 8.0], [5.507, 4.121, 6.687], [6.862, 10.308, 9.805], [10.396, 8.459, 10.877], [8.235, 5.552, 9.287], [6.113, 8.684, 7.961], [3.001, 4.525, 9.606], [3.98, 3.23, 9.288], [9.325, 5.481, 10.504], [4.323, 5.068, 6.072], [9.537, 7.064, 11.113], [1.284, 2.379, 12.082], [5.147, 2.426, 18.6], [5.189, 3.599, 8.195], [1.263, 2.024, 9.044], [5.562, 2.706, 5.815], [8.736, 4.399, 11.568], [8.28, 10.356, 7.545], [5.258, 0.272, 11.676], [6.818, 10.139, 8.228], [4.544, 0.043, 5.425], [1.629, 9.957, 12.77], [1.886, 4.959, 10.706], [4.331, 6.845, 12.62], [9.562, 9.362, 9.809], [5.759, 1.071, 5.978], [3.595, 9.379, 7.576], [2.163, 6.442, 11.274], [2.884, 2.078, 8.849], [9.48, 6.137, 7.198], [7.147, 0.404, 15.775], [8.721, 3.647, 7.549], [3.735, 7.748, 5.566], [1.31, 8.677, 10.016], [0.486, 8.895, 5.942], [0.703, 2.301, 10.546], [2.77, 8.869, 12.386], [1.92, 6.02, 6.746], [4.563, 8.34, 8.38], [6.88, 2.479, 11.777], [1.916, 9.595, 5.497], [4.575, 2.694, 10.681], [0.292, 7.362, 5.372], [2.791, 7.255, 12.529], [5.322, 1.891, 11.884], [8.717, 0.44, 6.073], [3.476, 9.358, 5.947], [0.119, 4.393, 5.79], [10.071, 3.192, 6.784], [7.427, 3.877, 12.429], [9.642, 1.796, 6.072], [0.574, 0.648, 8.572], [1.968, 3.896, 11.966], [2.015, 0.893, 12.121], [9.883, 3.957, 15.51], [8.234, 5.179, 7.686], [6.856, 8.595, 11.779], [5.866, 0.78, 7.575], [6.536, 5.703, 21.963], [4.997, 7.546, 18.049], [4.787, 6.817, 21.672], [3.222, 6.719, 17.898], [6.534, 4.33, 23.435], [4.622, 4.168, 19.366], [1.288, 3.04, 23.063], [6.694, 8.112, 19.67], [3.038, 4.331, 23.434], [4.023, 4.804, 17.448], [8.287, 8.29, 23.059], [3.268, 1.39, 18.234], [1.289, 9.545, 21.476], [9.996, 5.556, 19.815], [8.417, 4.298, 19.368], [1.378, 0.584, 18.14], [3.035, 5.703, 21.96], [3.036, 9.58, 23.435], [10.037, 0.457, 21.959], [10.036, 4.333, 23.436], [3.037, 1.89, 23.489], [6.537, 7.14, 23.488], [1.234, 9.479, 19.361], [1.288, 4.294, 21.479], [10.019, 6.917, 17.855], [1.279, 5.896, 18.008], [8.014, 2.841, 17.908], [4.802, 0.001, 17.745], [3.089, 5.51, 19.815], [8.285, 4.295, 21.48], [8.287, 3.039, 23.062], [10.029, 0.232, 19.878], [10.037, 1.892, 23.487], [3.036, 7.139, 23.485], [4.787, 1.568, 21.672], [10.037, 7.143, 23.487], [8.924, 8.882, 14.46], [0.058, 6.706, 15.828], [8.35, 0.262, 18.013], [8.285, 9.544, 21.475], [9.258, 6.086, 13.52], [0.284, 8.906, 17.086], [2.894, 7.741, 16.253], [3.155, 0.139, 19.871], [8.286, 6.819, 21.671], [2.818, 8.255, 19.172], [6.494, 5.061, 19.651], [6.5, 1.216, 17.626], [10.016, 1.092, 16.173], [6.519, 0.18, 19.727], [8.84, 9.858, 16.155], [6.536, 0.454, 21.962], [10.009, 3.024, 19.725], [2.835, 2.986, 19.413], [10.036, 9.583, 23.428], [1.288, 8.29, 23.059], [4.786, 9.541, 21.478], [1.288, 1.571, 21.672], [8.242, 9.262, 19.426], [1.217, 4.27, 19.271], [4.788, 4.292, 21.477], [6.537, 1.89, 23.488], [6.537, 9.581, 23.434], [4.787, 8.287, 23.061], [5.964, 2.708, 16.116], [8.286, 1.571, 21.671], [3.036, 0.454, 21.963], [0.938, 2.505, 15.563], [1.286, 6.82, 21.67], [4.907, 9.159, 19.338], [10.036, 5.705, 21.963], [4.788, 3.039, 23.061], [1.478, 10.063, 14.371], [8.074, 7.671, 13.162], [6.452, 1.746, 14.455], [1.77, 6.922, 13.78], [7.6, 3.471, 14.008], [4.877, 2.166, 13.404], [2.942, 2.042, 16.281], [1.314, 8.33, 15.413], [6.502, 6.997, 14.082], [4.066, 3.757, 15.685], [8.612, 5.461, 17.713], [0.192, 9.219, 12.278], [7.741, 4.08, 16.067], [0.336, 5.345, 14.421], [6.772, 6.804, 17.765], [4.686, 4.983, 14.334], [10.022, 1.594, 18.29], [0.792, 3.117, 17.583], [2.066, 4.186, 15.092], [8.26, 8.217, 17.44], [6.536, 5.442, 16.343], [10.085, 8.2, 19.466]]}, "run_times": ["melt and quench of 2 cells with the learned potential PET-MAD, 64 runs (166 atoms): 2,265 to 5,915 s each on 4 vCPUs (AMD EPYC, Intel Xeon).", "r²SCAN relaxation, 128 runs (166 atoms): 116 to 1,186 s each on 16 vCPUs (AMD EPYC, Intel Xeon).", "HSE06 single point, 4 runs (166 atoms): 663 to 795 s each on 16 vCPUs (AMD EPYC, Intel Xeon)."]}